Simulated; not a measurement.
{"material": "amorphous SiO₂/largely crystalline HfO₂ with an oxide layer of 75% V and 25% La", "family": "dipole layers between amorphous silica and largely crystalline hafnia", "design": {"dopant": "La", "codopant": "V", "share": 75}, "added_cations_1e14_per_cm2": {"La": 1.81, "V": 5.44}, "method": "Learned potentials made this structure. NEP89 quenched the two films, and PET-MAD relaxed them, and then, with every mass set to 25 u, melted the middle of the stack at 5000 K, held it at 3200 K for 4.5 ps, cooled it to 1400 K in 9 ps and then to 100 K, and relaxed it. r²SCAN at 500 eV (PAW, Γ point, dipole correction) then relaxed it for up to 12 steps, towards 0.12 eV/Å. Atoms tagged 0 stayed where the potentials put them, and those tagged 2 moved as one body. The undoped stacks' and crystalline oxides' values were calculated beforehand in the DFT code, with the same PAW files. A threshold shift is the vacuum step of a blank, which is the same stack with a layer of HfO₂, less this stack's.", "check_against_measurements": "This method missed its check: for six elements, differences between mean shifts were 0.32 V off, where 0.25 was allowed and predicting no change gives 0.44. That supports a large change's direction, and not its size. The other quantities are unchecked. No measured shift was compared for V.", "limits": "There is no silicon channel, gate metal or fixed charge, and the layer was put at the interface by hand. The potentials have no explicit long-range electrostatics. PET-MAD's energies favour large dipoles more than r²SCAN's do, so it probably exaggerates differences between layers. The slab's free faces can set its gap. The melt's height is fixed by an assumed volume for each oxide, which the added thickness mostly repeats.", "note": "This is one small glass. Its step scatters from glass to glass by 0.6 to 1.2 V, depending on the layer, so only the mean of many is a prediction. A state's shares are as the DFT code divides it among the atoms, and another division would give other shares.", "zero_of_the_shifts": "The blank only adds HfO₂ to HfO₂, which should shift nothing, yet its vacuum step lies 0.26 ± 0.05 V from that of the stack with no layer, for an unknown cause. So the zero of these shifts is unsure by about that much, and those from the blank were mostly more negative than the measured ones.", "threshold_shift_of_all_cells_V": {"mean": -0.343, "standard_error": 0.073, "cells": 127, "mean_from_the_stack_with_no_layer": -0.077}, "r2SCAN": {"vacuum_step_hafnia_less_silica_eV": -2.433, "slab_gap_eV": 2.004, "highest_filled_state_shares": {"O": 0.95, "Si": 0.03, "Hf": 0.0, "La": 0.02, "V": 0.0}, "lowest_empty_state_shares": {"O": 0.21, "Si": 0.0, "Hf": 0.02, "La": 0.0, "V": 0.77}, "threshold_shift_V": 1.457, "largest_force_left_eV_per_angstrom": 0.885, "dopants": {"La": {"effective_coordination_number": 4.73, "oxygen_bond_angstrom": 2.397, "share_of_its_oxygens_on_Si": 0.4, "share_of_its_oxygens_on_Hf": 0.1}, "V": {"effective_coordination_number": 3.93, "oxygen_bond_angstrom": 1.737, "share_of_its_oxygens_on_Si": 0.04, "share_of_its_oxygens_on_Hf": 0.7}}, "Si_O_Si_bridges": 45, "oxygens_on_one_Si": 6, "O_O_bonds": 0}, "structure_from_the_learned_potentials": {"cell_angstrom": [10.5, 10.5, 30.0], "elements": "O O O O O O Si O Si Si Si O O O O O Si Si Si O O O O O O Si Si Si O O O Si O O O O Si O O O O Si O O O O Si Si O O Si Si O O Si O O O O O Si Si Si Si O O O Si O O O Si O O Hf O O Hf O Hf O O O Hf O Hf O O O O Hf O Hf Hf Hf Hf O O O O O O Hf O O O Hf O Hf O O O O Hf O O Hf Hf O O O Hf O O Hf O Hf O O O Hf Hf O O O Hf Hf O O O O Hf O O La O O O V V O O La O V O O O O O O O V V O O V O O O", "tags": "10111001101101000101001001100010000101111001000010001111001111100101010121112212222122111221211121121122211112112222121221122112211122122111222111111111111111111111111111", "positions_angstrom": [[7.716, 2.61, 9.857], [5.072, 6.774, 6.547], [5.711, 5.89, 9.909], [8.057, 4.386, 11.779], [1.41, 8.314, 11.914], [7.881, 7.636, 6.21], [1.552, 8.604, 6.552], [5.821, 8.41, 10.824], [4.135, 5.573, 9.883], [4.148, 9.952, 6.385], [8.244, 0.097, 11.75], [4.17, 4.185, 13.559], [2.979, 3.093, 6.454], [3.547, 2.077, 12.391], [3.766, 5.393, 8.277], [9.77, 1.144, 8.641], [4.413, 2.364, 6.685], [5.696, 8.95, 12.361], [8.202, 1.289, 9.045], [3.866, 4.253, 10.819], [1.189, 4.68, 8.036], [5.832, 3.13, 6.378], [1.813, 0.273, 12.152], [2.469, 7.542, 7.417], [9.342, 5.638, 5.488], [1.941, 6.848, 11.338], [3.391, 0.569, 11.895], [9.357, 4.074, 5.935], [6.7, 7.83, 8.401], [0.802, 9.751, 7.416], [1.04, 6.545, 10.016], [0.252, 5.694, 8.897], [4.373, 0.968, 5.837], [9.897, 6.681, 7.896], [2.63, 5.498, 5.954], [7.968, 6.842, 10.503], [3.447, 0.871, 8.839], [8.18, 1.662, 12.195], [0.631, 9.836, 9.96], [5.912, 2.986, 11.864], [2.184, 6.127, 12.736], [7.42, 2.819, 6.657], [1.883, 1.278, 8.655], [3.805, 5.815, 15.541], [0.444, 3.66, 5.847], [4.423, 2.023, 8.274], [1.805, 4.212, 6.579], [0.62, 0.262, 8.655], [7.143, 9.734, 12.567], [3.784, 10.035, 7.977], [9.432, 7.019, 6.356], [6.34, 7.835, 6.824], [4.397, 9.986, 12.571], [9.691, 4.93, 9.868], [6.542, 7.278, 9.917], [3.404, 6.85, 10.569], [8.34, 2.939, 5.249], [7.462, 1.465, 7.591], [0.932, 6.426, 19.141], [3.78, 0.51, 10.342], [4.384, 3.431, 12.141], [8.879, 5.623, 11.105], [3.624, 4.309, 15.087], [3.541, 6.37, 7.002], [8.438, 3.956, 7.333], [7.956, 0.059, 10.116], [2.795, 9.296, 5.679], [7.468, 2.934, 11.435], [5.598, 9.187, 6.259], [9.715, 9.935, 12.139], [0.24, 7.899, 5.813], [0.734, 9.73, 11.55], [7.799, 3.068, 22.733], [3.294, 3.768, 18.867], [2.331, 6.509, 20.637], [8.857, 6.414, 19.025], [7.799, 10.069, 22.733], [3.961, 1.314, 23.23], [6.34, 8.133, 20.37], [1.295, 6.563, 24.325], [7.843, 1.316, 24.69], [10.327, 6.565, 22.931], [10.326, 3.065, 22.933], [7.548, 6.465, 20.633], [2.59, 4.814, 24.701], [1.296, 3.063, 24.325], [8.305, 0.165, 18.958], [1.843, 0.823, 17.023], [0.962, 2.934, 18.84], [7.842, 4.816, 24.688], [6.55, 3.063, 24.32], [0.287, 9.995, 19.505], [9.213, 4.814, 23.217], [2.261, 3.107, 20.591], [2.684, 2.657, 17.275], [7.379, 10.002, 20.608], [0.149, 1.314, 24.746], [8.937, 4.835, 21.064], [6.356, 4.816, 20.979], [5.403, 1.313, 24.751], [1.076, 8.137, 20.938], [5.89, 2.947, 19.286], [1.296, 10.063, 24.326], [0.149, 4.815, 24.747], [2.549, 6.567, 22.744], [5.645, 10.256, 19.349], [7.533, 3.044, 20.673], [7.701, 6.552, 16.083], [4.956, 4.826, 19.472], [10.325, 10.064, 22.934], [2.972, 9.709, 18.959], [3.805, 1.454, 20.914], [5.074, 10.064, 22.938], [6.55, 6.563, 24.319], [2.59, 1.317, 24.702], [5.402, 8.313, 24.751], [4.628, 8.427, 19.066], [9.213, 1.314, 23.218], [9.682, 4.853, 14.696], [2.548, 3.068, 22.742], [7.8, 6.568, 22.732], [10.232, 8.041, 19.287], [4.079, 1.458, 18.24], [2.59, 8.316, 24.699], [3.962, 8.314, 23.228], [8.838, 8.323, 20.942], [10.21, 4.713, 19.278], [5.403, 4.814, 24.75], [7.842, 8.315, 24.687], [6.449, 1.306, 21.007], [1.983, 9.928, 20.708], [10.087, 1.381, 19.368], [0.148, 8.313, 24.747], [5.074, 3.064, 22.938], [1.794, 9.584, 15.374], [6.55, 10.063, 24.32], [9.213, 8.314, 23.217], [1.113, 4.7, 20.846], [6.517, 5.893, 18.701], [3.628, 8.374, 21.036], [5.074, 6.563, 22.936], [3.961, 4.813, 23.229], [2.548, 10.07, 22.743], [3.687, 4.794, 21.125], [9.259, 7.242, 14.222], [1.216, 1.37, 20.808], [5.427, 7.832, 13.452], [0.792, 6.7, 15.372], [0.421, 0.31, 15.72], [7.412, 7.088, 17.594], [9.839, 1.002, 17.185], [10.424, 4.803, 17.235], [3.248, 7.548, 14.288], [9.663, 6.37, 12.29], [8.53, 10.209, 17.11], [8.857, 3.108, 19.158], [3.836, 6.552, 19.196], [9.526, 9.668, 15.566], [3.648, 8.444, 16.942], [7.148, 0.134, 16.506], [0.39, 1.377, 14.578], [8.682, 8.47, 17.784], [2.296, 9.4, 17.148], [0.484, 5.053, 15.656], [4.203, 3.177, 16.102], [0.99, 8.5, 17.594], [5.029, 1.375, 19.625], [8.971, 1.358, 21.108], [6.09, 8.111, 17.56], [1.982, 3.899, 15.503]]}, "structure_after_r2SCAN": {"cell_angstrom": [10.5, 10.5, 30.0], "elements": "O O O O O O Si O Si Si Si O O O O O Si Si Si O O O O O O Si Si Si O O O Si O O O O Si O O O O Si O O O O Si Si O O Si Si O O Si O O O O O Si Si Si Si O O O Si O O O Si O O Hf O O Hf O Hf O O O Hf O Hf O O O O Hf O Hf Hf Hf Hf O O O O O O Hf O O O Hf O Hf O O O O Hf O O Hf Hf O O O Hf O O Hf O Hf O O O Hf Hf O O O Hf Hf O O O O Hf O O La O O O V V O O La O V O O O O O O O V V O O V O O O", "tags": "10111001101101000101001001100010000101111001000010001111001111100101010121112212222122111221211121121122211112112222121221122112211122122111222111111111111111111111111111", "positions_angstrom": [[7.803, 2.659, 9.798], [5.072, 6.774, 6.547], [5.727, 5.927, 9.928], [7.946, 4.437, 11.731], [1.254, 8.266, 11.901], [7.881, 7.636, 6.21], [1.552, 8.604, 6.552], [5.894, 8.491, 10.765], [4.16, 5.59, 9.874], [4.148, 9.952, 6.385], [8.294, 0.184, 11.753], [4.548, 4.101, 13.503], [2.979, 3.093, 6.454], [3.593, 2.052, 12.396], [3.766, 5.393, 8.277], [9.77, 1.144, 8.641], [4.413, 2.364, 6.685], [5.811, 9.015, 12.303], [8.202, 1.289, 9.045], [3.895, 4.276, 10.827], [1.189, 4.68, 8.036], [5.832, 3.13, 6.378], [1.886, 0.204, 12.09], [2.469, 7.542, 7.417], [9.342, 5.638, 5.488], [1.966, 6.882, 11.305], [3.455, 0.531, 11.888], [9.357, 4.074, 5.935], [6.7, 7.83, 8.401], [0.802, 9.751, 7.416], [1.086, 6.517, 9.998], [0.252, 5.694, 8.897], [4.373, 0.968, 5.837], [9.897, 6.681, 7.896], [2.63, 5.498, 5.954], [8.02, 6.874, 10.488], [3.447, 0.871, 8.839], [8.289, 1.759, 12.165], [0.653, 9.804, 9.934], [5.938, 2.813, 11.651], [2.17, 6.186, 12.744], [7.42, 2.819, 6.657], [1.883, 1.278, 8.655], [4.842, 5.311, 15.663], [0.444, 3.66, 5.847], [4.423, 2.023, 8.274], [1.805, 4.212, 6.579], [0.62, 0.262, 8.655], [7.143, 9.92, 12.564], [3.784, 10.035, 7.977], [9.432, 7.019, 6.356], [6.34, 7.835, 6.824], [4.455, 9.94, 12.548], [9.685, 4.918, 9.841], [6.586, 7.304, 9.916], [3.442, 6.876, 10.586], [8.34, 2.939, 5.249], [7.462, 1.465, 7.591], [2.129, 5.848, 19.018], [3.833, 0.526, 10.334], [4.479, 3.347, 12.04], [8.859, 5.608, 11.066], [4.512, 3.874, 15.114], [3.541, 6.37, 7.002], [8.438, 3.956, 7.333], [7.955, 0.097, 10.135], [2.795, 9.296, 5.679], [7.515, 2.946, 11.359], [5.598, 9.187, 6.259], [9.757, 10.045, 12.128], [0.24, 7.899, 5.813], [0.727, 9.744, 11.521], [9.005, 2.522, 22.635], [4.522, 3.208, 18.776], [3.528, 5.947, 20.526], [10.046, 5.894, 18.961], [9.004, 9.524, 22.635], [5.166, 0.769, 23.132], [7.541, 7.572, 20.26], [2.501, 6.018, 24.227], [9.048, 0.771, 24.592], [11.533, 6.02, 22.833], [11.532, 2.52, 22.835], [8.736, 5.928, 20.548], [3.795, 4.268, 24.603], [2.501, 2.518, 24.228], [9.481, -0.346, 18.87], [3.008, 0.262, 17.031], [2.167, 2.419, 18.74], [9.048, 4.27, 24.59], [7.755, 2.517, 24.222], [1.457, 9.439, 19.464], [10.418, 4.269, 23.12], [3.468, 2.578, 20.501], [3.865, 2.088, 17.231], [8.589, 9.459, 20.515], [1.355, 0.768, 24.648], [10.134, 4.296, 20.978], [7.552, 4.28, 20.883], [6.608, 0.767, 24.653], [2.275, 7.562, 20.833], [7.1, 2.395, 19.201], [2.501, 9.517, 24.228], [1.354, 4.269, 24.649], [3.754, 6.022, 22.646], [6.837, 9.698, 19.286], [8.714, 2.482, 20.592], [8.881, 6.085, 15.988], [6.167, 4.28, 19.366], [11.531, 9.518, 22.836], [4.155, 9.177, 18.882], [5.005, 0.916, 20.81], [6.279, 9.518, 22.84], [7.755, 6.017, 24.221], [3.796, 0.772, 24.604], [6.608, 7.767, 24.653], [5.813, 7.89, 18.955], [10.418, 0.769, 23.12], [10.764, 4.327, 14.55], [3.753, 2.523, 22.644], [9.006, 6.022, 22.635], [11.435, 7.483, 19.197], [5.334, 0.913, 18.108], [3.796, 7.77, 24.602], [5.167, 7.768, 23.13], [10.034, 7.782, 20.869], [11.37, 4.165, 19.226], [6.608, 4.268, 24.653], [9.047, 7.77, 24.589], [7.636, 0.751, 20.926], [3.163, 9.375, 20.627], [11.29, 0.834, 19.285], [1.354, 7.767, 24.65], [6.279, 2.518, 22.84], [2.905, 9.062, 15.333], [7.755, 9.517, 24.222], [10.419, 7.768, 23.119], [2.323, 4.16, 20.779], [7.726, 5.312, 18.569], [4.82, 7.84, 20.945], [6.28, 6.017, 22.838], [5.166, 4.268, 23.131], [3.753, 9.524, 22.646], [4.896, 4.239, 21.028], [10.574, 6.783, 14.146], [2.426, 0.835, 20.708], [5.728, 7.78, 13.298], [1.879, 6.024, 15.621], [1.576, -0.176, 15.712], [8.591, 6.554, 17.51], [11.016, 0.484, 17.14], [11.157, 4.138, 17.212], [4.016, 6.958, 14.348], [9.739, 6.204, 12.237], [9.69, 9.675, 17.029], [10.057, 2.53, 19.126], [5.059, 6.012, 19.12], [10.672, 9.216, 15.462], [4.81, 7.92, 16.867], [8.313, -0.384, 16.428], [1.661, 0.969, 14.641], [9.853, 7.953, 17.705], [3.466, 8.88, 17.094], [1.389, 4.404, 15.72], [5.211, 2.643, 15.866], [2.143, 7.987, 17.528], [6.232, 0.826, 19.533], [10.161, 0.778, 21.027], [7.27, 7.584, 17.475], [2.963, 3.4, 15.684]]}, "run_times": ["melt and quench of 2 cells with the learned potential PET-MAD, 64 runs (170 atoms): 3,049 to 9,246 s each on 4 vCPUs (AMD EPYC).", "r²SCAN relaxation, 128 runs (170 atoms): 120 to 1,245 s each on 16 vCPUs (AMD EPYC, Intel Xeon).", "HSE06 single point, 4 runs (170 atoms): 857 to 1,393 s each on 16 vCPUs (AMD EPYC, Intel Xeon)."]}